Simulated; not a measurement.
{"formula": "K2NaH2IO6·4H2O", "space_group": "P-1", "property": "Bader charges", "method": {"name": "r²SCAN+rVV10, with Bader's analysis of the density", "program": "our DFT code", "known_error": "In our tests on over 100 crystals, our DFT code's and VASP's mean charges of an element differed by 0.01 e in the median, and by about 0.3 e at most, in perchlorates, where our DFT code's match a calculation with all the electrons."}, "notes": ["Sites are numbered by element in the order of the structure's list, and are given only where an element's atoms differ by 0.05 e or more.", "A Bader charge is not an oxidation state: in a salt it's usually smaller, and in an alloy it also counts how the atoms share the space.", "Our own script averages the atoms' charges, and gives any maximum of the density on a bond between two like atoms of a non-metal or metalloid to those atoms.", "The values leave out spin–orbit coupling.", "The remaining notes are on the crystal's structure and ground state.", "The gap in r²SCAN+rVV10 is typically 20 to 30% too narrow, by our tests."], "structure": {"cell": {"a": 6.637, "b": 7.274, "c": 10.571, "alpha": 97.63, "beta": 107.85, "gamma": 93.65}, "sites": [["K", "2i", 0.0605, 0.3123, 0.1479], ["K", "2i", 0.122, 0.3521, 0.6257], ["Na", "2i", 0.2743, 0.805, 0.2335], ["H", "2i", 0.0754, 0.097, 0.3815], ["H", "2i", 0.1639, 0.1535, 0.8649], ["H", "2i", 0.1885, 0.3655, 0.9313], ["H", "2i", 0.3149, 0.1148, 0.389], ["H", "2i", 0.3089, 0.0234, 0.572], ["H", "2i", 0.3553, 0.6217, -0.0111], ["H", "2i", 0.3627, 0.6459, 0.4705], ["H", "2i", 0.3464, 0.0181, 0.0405], ["H", "2i", 0.3823, 0.4743, 0.3707], ["H", "2i", 0.4295, 0.5079, 0.1095], ["I", "2i", 0.367, 0.8279, 0.7518], ["O", "2i", 0.0879, 0.2677, 0.867], ["O", "2i", 0.1014, 0.7428, 0.633], ["O", "2i", 0.2026, 0.0271, 0.4006], ["O", "2i", 0.262, 0.9561, 0.8761], ["O", "2i", 0.3011, 0.5828, 0.3759], ["O", "2i", 0.3118, 0.5785, 0.0629], ["O", "2i", 0.344, 0.0635, 0.1334], ["O", "2i", 0.3672, 0.0594, 0.6713], ["O", "2i", 0.3824, 0.6184, 0.8344], ["O", "2i", 0.5082, 0.7292, 0.6349]], "relaxed_in": "r²SCAN+rVV10", "starting_structure": "a measured one from the Crystallography Open Database"}, "values": {"mean_charges_e": {"K": 0.88, "Na": 0.89, "H": 0.63, "I": 3.64, "O": -1.26}, "charges_of_unlike_sites_e": {"O1": -1.29, "O2": -1.23, "O3": -1.29, "O4": -1.21, "O5": -1.31, "O6": -1.31, "O7": -1.23, "O8": -1.23, "O9": -1.24, "O10": -1.22}, "mean_basin_volumes_Å3": {"K": 19.5, "Na": 8.0, "H": 1.6, "I": 8.5, "O": 16.7}}, "ground_state": {"method": "r²SCAN+rVV10", "program": "our DFT code", "energy_above_hull_meV_per_atom": 0, "magnetic_order": "none"}, "run_times": {"this_property": ["Our DFT code, r²SCAN+rVV10 single point with Bader charges (48 atoms, 90 k-points): 33 s on 16 vCPUs (AMD EPYC)."]}}